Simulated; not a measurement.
{"formula": "SrS2O6", "space_group": "R3", "property": "refractive index and optical absorption", "method": {"name": "r²SCAN+rVV10 by independent particles, moved to HSE06's gap, without excitons, local fields, phonons or spin–orbit coupling", "program": "dft", "known_error": "In our tests on 54 crystals with direct gaps over 1.2 eV, it missed the refractive index measured below the gap by 3% on average, while Abbe numbers were about a quarter too high, and absorption near the edge was often only half the measured."}, "notes": ["Local fields would lower the index and the absorption most for light polarised perpendicular to its layers. In our tests on four layered semiconductors, that index less the one within the layers was 0.2 to 0.6 too high, so a large birefringence may be half the real one, and a small one many times too small or of the wrong sign.", "The onsets share the error of HSE06's gap. In our tests on 19 crystals other than halides to which it gave over 6 eV, HSE06 missed the measured gap, mostly an edge of absorption, by 0.65 eV on average, and was usually too narrow.", "Coordinates of k are in the reciprocal axes of the conventional cell.", "The remaining notes are on the crystal's structure and ground state.", "The gap in r²SCAN+rVV10 is typically 20 to 30% too narrow, by our tests."], "values": {"refractive_index_at_long_wavelengths": 1.55, "electronic_permittivity": 2.39, "refractive_index_at_589_nm": 1.56, "refractive_index_at_589_nm_by_polarisation": {"across c": 1.57, "along c": 1.55}, "birefringence_at_long_wavelengths": 0.019, "birefringence_at_589_nm": 0.016, "abbe_number": 57, "onset_of_direct_absorption_at_1_per_μm_eV": 7.24, "onset_above_band_gap_eV": 0.31, "onset_of_direct_absorption_at_10_per_μm_eV": 7.36, "direct_absorption_at_589_nm_per_μm": 0, "efficiency_of_an_ideal_solar_cell_0.5_μm_thick_by_direct_absorption_percent": 0.0}, "structure": {"cell": {"a": 5.883, "c": 16.484}, "sites": [["Sr", "3a", 0, 0, 0], ["S", "3a", 0, 0, 0.2676], ["S", "3a", 0, 0, 0.3981], ["O", "9b", 0.1297, 0.4009, 0.0859], ["O", "9b", 0.1393, 0.7419, 0.9128]], "relaxed_in": "r²SCAN+rVV10", "starting_structure": "a calculated one from the Alexandria database"}, "ground_state": {"method": "r²SCAN+rVV10", "program": "dft", "energy_above_hull_meV_per_atom": 138, "magnetic_order": "none"}, "notes_on_the_results": {"notes": ["Every transition is moved up by 1.04 eV, which makes the least direct gap 7.24 eV, as in HSE06. The band gap in HSE06 is 6.93 eV, and without phonons nothing is absorbed between the two.", "The transition across r²SCAN+rVV10's least direct gap, at a point near k = (0, 0, 1.14), is allowed: its Kane energy 2|p|²/m is 2.53 eV, as a mean over polarisations (0.00 across c and 7.6 along c).", "Some polarisation reaches 1 per μm at 7.24 eV, and at 7.81 eV all of them do, a spread of 0.57 eV. By axis, it is first reached at 7.81 eV across c and 7.24 eV along c.", "Up to 14 eV, the mean ε₂, smoothed by 0.1 eV, has 6 peaks, of which the lowest in energy and the most prominent are 2.1 at 8.1 eV, 2.8 at 9.4 eV, 3.7 at 10.2 eV and 3.1 at 11.6 eV."]}, "run_times": {"this_property": ["HSE06 single point with band energies (9 atoms, 50 k-points, bands at 3 k-points): 14 s on 16 vCPUs (AMD EPYC).", "r²SCAN+rVV10 single point with independent-particle optics (9 atoms, 100 k-points, 70 bands, k·p interpolation between the k-points): 28 s on 4 vCPUs (AMD EPYC).", "r²SCAN+rVV10 single point with independent-particle optics (9 atoms, 100 k-points, 1 k-point for the optics, 27 empty bands): 26 s on 4 vCPUs (AMD EPYC).", "Together these used 7.3 vCPU-minutes."]}}